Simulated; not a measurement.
{"formula": "Cr3BO6", "space_group": "Pnma", "property": "phonon spectrum", "method": {"name": "harmonic phonons by finite displacements in r²SCAN+U", "program": "The DFT code for the forces and phonopy 4.13 for the interpolation, with our own scripts for the force constants and sums", "known_error": "In our tests of r²SCAN on magnetic insulators, mostly with a U, the highest optical frequency at Γ, without any longitudinal shift, was typically 1% from the measured one and at worst 35% (17 crystals), and the entropy, which lacks the spins' part, up to 22% too low (4)."}, "notes": ["The force constants are from frozen waves at 8 distinct wavevectors, on a superlattice that is at least 8 Å across. One 10.5 Å across wasn't run, since it might have passed our limits on one calculation's memory, time or number of runs.", "Its magnetic state has less symmetry than its space group, as has any distortion that comes with it, which can split modes, and where it makes two kinds of one named point, the softer is listed.", "The LO–TO splitting is from Born charges and ε∞ found by perturbation theory with PBEsol+U, on the crystal as relaxed in PBEsol+U, with a U of 2.8 eV on Cr, so the longitudinal modes and the highest frequency are less sure than the rest.", "The optical frequencies at Γ are without the shift of the longitudinal modes.", "On a superlattice under 10 Å across the displacements may be off by 5% or more, since it has few of the long waves on which they rest.", "The sums over the modes are given whether or not the crystal survives to each temperature, and leave out anharmonicity, thermal expansion and the spins' part.", "An instability between the calculated wavevectors could be missed, as could a weak one to a uniform strain.", "The Debye temperature is that of a Debye spectrum with the same mean frequency, and can lie far from the usual one, which rests on the sound waves.", "The dispersion's lines are in the reciprocal axes of the conventional cell, and run from Γ up to the wave that doubles the primitive cell. A point with * is interpolated, which is least sure for the lowest branches, and can make a real mode imaginary. At ζ = 0 the longitudinal modes have their shift for that direction. On a superlattice under 10 Å across, a low mode with * can be off by half or more, as one was in our test of HfVGe. The moments make some equivalent directions unlike. Each line is only one of those, and its indices don't say which. Only the lowest and the highest modes are listed, and … stands for the rest.", "Wavevectors q are in the reciprocal axes of the conventional cell.", "The remaining notes are on the crystal's structure and ground state.", "In our tests on oxides, the gap in r²SCAN with a U missed measured ones by 0.5 eV on average, and was about as often too wide as too narrow.", "r²SCAN+U can choose the wrong magnetic order, or give one to a crystal that really has none."], "caution": "The crystal's structure or ground state is in some doubt; see the notes after the results.", "values": {"has_imaginary_modes": false, "highest_frequency_cm-1": 1090, "optical_frequencies_at_gamma_cm-1": [142, 156, 169, 182, 184, 187, 188, 206, 208, 213, 223, 226, 231, 237, 239, 260, 260, 266, 267, 268, 280, 283, 285, 288, 288, 300, 306, 307, 323, 324, 333, 341, 347, 349, 366, 370, 370, 372, 373, 373, 378, 387, 396, 405, 408, 409, 415, 416, 422, 426, 440, 441, 449, 450, 453, 453, 459, 474, 481, 485, 485, 485, 488, 490, 498, 530, 534, 535, 540, 542, 546, 546, 550, 560, 560, 565, 568, 593, 599, 614, 615, 621, 631, 632, 634, 638, 662, 664, 675, 682, 700, 711, 715, 723, 733, 737, 741, 744, 747, 748, 769, 808, 811, 813, 831, 832, 835, 838, 857, 880, 893, 914, 918, 1007, 1012, 1013, 1016], "highest_longitudinal_frequency_at_gamma_cm-1": 1088, "frequencies_at_zone_boundary_cm-1": {"q = (1/2, 0, 0)": [81, 81, 89, 89, 141, 141, 186, 186, 191, 191, 201, 201, 210, 210, 226, 226, 246, 246, 254, 254, 266, 266, 274, 274, 283, 283, 293, 293, 299, 299, 332, 332, 335, 335, 341, 341, 345, 345, 360, 360, 377, 377, 384, 384, 401, 401, 404, 404, 409, 409, 426, 426, 442, 442, 449, 449, 449, 449, 457, 457, 477, 477, 486, 486, 489, 489, 491, 491, 533, 533, 535, 535, 544, 544, 552, 552, 558, 558, 566, 566, 598, 598, 623, 623, 625, 625, 635, 635, 662, 662, 671, 671, 700, 700, 714, 714, 728, 728, 731, 731, 742, 742, 765, 765, 810, 810, 827, 827, 835, 835, 858, 858, 905, 905, 924, 924, 1010, 1010, 1014, 1014], "q = (0, 1/2, 0)": [96, 96, 110, 110, 166, 166, 181, 181, 185, 185, 188, 188, 203, 203, 237, 237, 248, 248, 264, 264, 266, 266, 268, 268, 284, 284, 286, 286, 299, 299, 302, 302, 325, 325, 336, 336, 351, 351, 369, 369, 376, 376, 390, 390, 402, 402, 405, 405, 415, 415, 417, 417, 442, 442, 447, 447, 452, 452, 458, 458, 475, 475, 485, 485, 498, 498, 498, 498, 531, 531, 536, 536, 546, 546, 552, 552, 558, 558, 562, 562, 606, 606, 615, 615, 630, 630, 643, 643, 656, 656, 657, 657, 693, 693, 717, 717, 720, 720, 741, 741, 747, 747, 761, 761, 814, 814, 822, 822, 840, 840, 875, 875, 892, 892, 925, 925, 1010, 1010, 1014, 1014], "q = (1/2, 1/2, 0)": [122, 122, 123, 123, 139, 139, 140, 140, 209, 209, 212, 212, 236, 236, 239, 239, 243, 243, 244, 244, 251, 251, 254, 254, 274, 274, 276, 276, 310, 310, 311, 311, 332, 332, 335, 335, 355, 355, 356, 356, 390, 390, 392, 392, 401, 401, 402, 402, 420, 420, 420, 420, 446, 446, 448, 448, 450, 450, 453, 453, 478, 478, 478, 478, 496, 496, 496, 496, 533, 533, 534, 534, 550, 550, 552, 552, 556, 556, 561, 561, 613, 613, 618, 618, 632, 632, 635, 635, 657, 657, 657, 657, 701, 701, 708, 708, 722, 722, 723, 723, 757, 757, 758, 758, 819, 819, 820, 820, 857, 857, 861, 861, 907, 907, 910, 910, 1012, 1012, 1012, 1012], "q = (1/2, 0, 1/2)": [164, 164, 174, 174, 198, 198, 203, 203, 209, 209, 214, 214, 220, 220, 226, 226, 233, 233, 239, 239, 254, 254, 266, 266, 286, 286, 290, 290, 291, 291, 302, 302, 323, 323, 336, 336, 350, 350, 358, 358, 361, 361, 369, 369, 379, 379, 380, 380, 404, 404, 407, 407, 430, 430, 441, 441, 454, 454, 460, 460, 481, 481, 489, 489, 492, 492, 509, 509, 544, 544, 551, 551, 551, 551, 562, 562, 579, 579, 582, 582, 612, 612, 618, 618, 625, 625, 626, 626, 640, 640, 648, 648, 681, 681, 699, 699, 718, 718, 733, 733, 745, 745, 750, 750, 818, 818, 819, 819, 853, 853, 856, 856, 864, 864, 867, 867, 1067, 1067, 1079, 1079], "q = (0, 0, 1/2)": [168, 168, 179, 179, 185, 185, 197, 197, 206, 206, 216, 216, 227, 227, 231, 231, 238, 238, 245, 245, 257, 257, 263, 263, 276, 276, 284, 284, 302, 302, 304, 304, 308, 308, 332, 332, 352, 352, 356, 356, 367, 367, 370, 370, 375, 375, 388, 388, 404, 404, 410, 410, 428, 428, 440, 440, 443, 443, 473, 473, 478, 478, 490, 490, 494, 494, 509, 509, 541, 541, 544, 544, 563, 563, 566, 566, 577, 577, 578, 578, 612, 612, 618, 618, 621, 621, 629, 629, 640, 640, 648, 648, 681, 681, 698, 698, 716, 716, 733, 733, 740, 740, 758, 758, 816, 816, 820, 820, 841, 841, 863, 863, 866, 866, 870, 870, 1063, 1063, 1083, 1083], "q = (0, 1/2, 1/2)": [171, 172, 180, 181, 191, 194, 201, 202, 211, 212, 215, 219, 221, 222, 232, 234, 234, 234, 241, 241, 249, 251, 263, 264, 278, 282, 284, 285, 289, 290, 296, 297, 327, 329, 344, 344, 348, 349, 350, 350, 360, 362, 364, 364, 383, 384, 389, 389, 399, 400, 414, 414, 426, 427, 435, 435, 442, 443, 464, 466, 480, 481, 495, 496, 498, 499, 506, 507, 540, 543, 548, 550, 551, 555, 563, 565, 574, 574, 581, 583, 603, 613, 614, 619, 624, 626, 630, 631, 643, 646, 651, 653, 684, 686, 698, 702, 714, 720, 726, 727, 739, 739, 757, 758, 818, 818, 820, 821, 840, 840, 860, 863, 864, 864, 870, 874, 1066, 1067, 1078, 1080], "q = (1/2, 1/2, 1/2)": [181, 181, 184, 184, 188, 188, 190, 190, 209, 209, 212, 212, 229, 229, 231, 231, 236, 236, 238, 238, 254, 254, 258, 258, 279, 279, 281, 281, 299, 299, 302, 302, 334, 334, 336, 336, 352, 352, 353, 353, 363, 363, 365, 365, 379, 379, 381, 381, 404, 404, 405, 405, 431, 431, 433, 433, 453, 453, 456, 456, 488, 488, 488, 488, 502, 502, 503, 503, 544, 544, 548, 548, 559, 559, 562, 562, 573, 573, 575, 575, 612, 612, 618, 618, 627, 627, 627, 627, 644, 644, 652, 652, 686, 686, 696, 696, 721, 721, 726, 726, 748, 748, 748, 748, 820, 820, 820, 820, 852, 852, 853, 853, 865, 865, 867, 867, 1072, 1072, 1074, 1074]}, "dispersion_cm-1": {"(ζ, 0, 0)": {"ζ = 0": [0, 0, 0, 142, 156, 169, 182, 184, 187, 188, 206, 208, 213, 223, 226, 231, 237, "…", 918, 1007, 1012, 1013, 1016], "ζ = 1/4*": [41, 45, 72, 118, 130, 184, 186, 187, 187, 197, 197, 204, 210, 216, 220, 226, "…", 921, 1008, 1012, 1013, 1016], "ζ = 1/2": [81, 81, 89, 89, 141, 141, 186, 186, 191, 191, 201, 201, 210, 210, 226, 226, 246, 246, 254, 254, 266, 266, 274, 274, 283, 283, 293, 293, 299, 299, "…", 858, 858, 905, 905, 924, 924, 1010, 1010, 1014, 1014]}, "(0, ζ, 0)": {"ζ = 0": [0, 0, 0, 142, 156, 169, 182, 184, 187, 188, 206, 208, 213, 223, 226, 231, 237, "…", 918, 1007, 1012, 1013, 1016], "ζ = 1/4*": [48, 56, 87, 141, 156, 156, 170, 174, 188, 196, 201, 211, 214, 223, 227, "…", 922, 1008, 1011, 1013, 1016], "ζ = 1/2": [96, 96, 110, 110, 166, 166, 181, 181, 185, 185, 188, 188, 203, 203, 237, 237, 248, 248, 264, 264, 266, 266, 268, 268, 284, 284, 286, 286, 299, 299, "…", 875, 875, 892, 892, 925, 925, 1010, 1010, 1014, 1014]}, "(0, 0, ζ)": {"ζ = 0": [0, 0, 0, 142, 156, 169, 182, 184, 187, 188, 206, 208, 213, 223, 226, 231, 237, "…", 918, 1007, 1012, 1016, 1088], "ζ = 1/4*": [100, 104, 159, 168, 172, 177, 182, 191, 193, 198, 207, 213, 214, 216, 223, "…", 899, 1040, 1042, 1049, 1090], "ζ = 1/2": [168, 168, 179, 179, 185, 185, 197, 197, 206, 206, 216, 216, 227, 227, 231, 231, 238, 238, 245, 245, 257, 257, 263, 263, 276, 276, 284, 284, 302, 302, "…", 863, 863, 866, 866, 870, 870, 1063, 1063, 1083, 1083]}}, "density_of_states": {"bin_width_cm-1": 100, "percent_of_modes": [1, 7, 17, 15, 16, 11, 12, 8, 9, 1, 3]}, "mean_frequency_cm-1": 497, "mean_frequency_by_element_cm-1": {"Cr": 323, "B": 800, "O": 534}, "debye_temperature_of_the_mean_frequency_K": 954, "widest_gap_cm-1": 82, "branch_groups": [{"branches": 68, "range_cm-1": [0, 511], "kinetic_energy_percent": {"Cr": 48, "O": 48}}, {"branches": 12, "range_cm-1": [530, 583], "kinetic_energy_percent": {"O": 90}}, {"branches": 24, "range_cm-1": [593, 769], "kinetic_energy_percent": {"O": 89}}, {"branches": 12, "range_cm-1": [808, 925], "kinetic_energy_percent": {"O": 50, "B": 48}}, {"branches": 4, "range_cm-1": [1007, 1090], "kinetic_energy_percent": {"B": 75, "O": 24}}], "zero_point_energy_meV_per_atom": 92.5, "vibrational_free_energy_meV_per_atom": {"50 K": 92, "100 K": 92, "200 K": 88, "298 K": 79, "600 K": 19, "1000 K": -111}, "vibrational_entropy_J_per_K_mol_atoms": {"50 K": 0.2, "100 K": 1.5, "200 K": 6.4, "298 K": 11.8, "600 K": 25.2, "1000 K": 36.9}, "isochoric_heat_capacity_J_per_K_mol_atoms": {"50 K": 0.7, "100 K": 3.8, "200 K": 11.0, "298 K": 15.9, "600 K": 21.8, "1000 K": 23.7}, "isochoric_specific_heat_at_298_K_J_per_g_K": 0.603, "mean_on_site_force_constant_N_per_m": {"Cr": 381, "B": 445, "O": 303}, "rms_displacement_along_one_axis_at_298_K_Å": {"Cr": 0.052, "B": 0.059, "O": 0.062}, "rms_displacement_along_one_axis_at_0_K_Å": {"Cr": 0.035, "B": 0.049, "O": 0.049}, "rms_displacement_by_axis_at_298_K_Å": {"Cr": {"a": 0.052, "b": 0.051, "c": 0.052}, "B": {"a": 0.062, "b": 0.061, "c": 0.054}, "O": {"a": 0.061, "b": 0.063, "c": 0.062}}}, "structure": {"cell": {"a": 9.891, "b": 8.406, "c": 4.426}, "sites": [["Cr", "4c", 0.0954, 0.25, 0.0228], ["Cr", "8d", 0.1282, 0.5695, 0.5016], ["B", "4c", 0.2787, 0.25, 0.5793], ["O", "4c", 0.2769, 0.25, 0.2535], ["O", "4c", 0.4186, 0.25, 0.7162], ["O", "8d", 0.0326, 0.0815, 0.2664], ["O", "8d", 0.2112, 0.1098, 0.7278]], "relaxed_in": "r²SCAN+U (U = 1 eV on Cr)", "starting_structure": "a measured one from the Crystallography Open Database"}, "ground_state": {"method": "r²SCAN+U", "program": "dft", "energy_above_hull_meV_per_atom": 21, "magnetic_order": "antiferromagnetic", "kind_of_order_is_decided_in_this_method": false}, "notes_on_the_results": {"notes": ["The zone's boundary is listed only where a wave doubles the cell. The softest mode there has 60% of its kinetic energy on Cr and 36% on O, and moves the atoms mostly along b.", "The forces are those of its calculated antiferromagnetic order at 0 K.", "The remaining notes are on the crystal's structure and ground state.", "The magnetic order is undecided, since the lowest states are too close to rank with confidence.", "The gap depends on the order: in r²SCAN+U and on the same k-points, another state, with a net moment of 3.0 μB per formula unit, has a gap that is 0.14 eV narrower.", "In its magnetic order, a distortion shifts atoms by up to 0.01 Å, which is averaged out in the structure that is given."]}, "run_times": {"this_property": ["r²SCAN+U single point, 273 runs (spin-polarised): from 37 s (40 atoms, 48 k-points) to 5.5 min (80 atoms, 24 k-points) on 16 vCPUs, summing to 8.2 h.", "PBEsol+U single point, 2 runs (40 atoms, spin-polarised): 20 s (36 k-points) and 61 s (108 k-points) on 16 vCPUs (AMD EPYC).", "PBEsol+U relaxation (40 atoms, 36 k-points, spin-polarised, 5 steps): 38 s on 16 vCPUs (AMD EPYC).", "PBEsol+U single point with band energies, 2 runs (40 atoms, 108 k-points, spin-polarised): 70 s (bands at 31 k-points) and 98 s (bands at 71 k-points) on 16 vCPUs (AMD EPYC).", "PBEsol+U DFPT permittivity and Born charges with their ground state (40 atoms, 54 k-points, 96-point k-mesh for the field's response in a reduced basis, spin-polarised): 12 min on 16 vCPUs (AMD EPYC).", "phonopy, phonon spectrum and thermal properties from given force constants (40 atoms): 42 s on 4 vCPUs (Intel Xeon).", "phonopy, phonon density of states from given force constants (40 atoms): 10 s on 4 vCPUs (Intel Xeon).", "phonopy, phonon dispersion from given force constants (40 atoms): 2 s on 4 vCPUs (Intel Xeon).", "Together these used 136 vCPU-hours."]}}